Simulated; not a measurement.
{"formula": "CsHSO4", "space_group": "P2_1/m", "property": "band gap under pressure", "method": {"name": "r²SCAN, from cells of slightly less and more volume with the shape and atoms relaxed, at 0 K", "program": "dft", "known_error": "In our tests of r²SCAN on nine mostly stiff crystals without moments, the gap's dE/d ln V was on average 1.0 eV from the measured one and its dE/dP 7 meV per GPa, though a soft crystal's error per GPa can be many times that."}, "notes": ["The remaining notes are on the crystal's structure and ground state.", "A real form can lie above another if it is made at high pressure or temperature. DFT can also misrank two forms, as r²SCAN puts rutile above anatase, and hcp Co above bcc.", "The gap in r²SCAN is typically 20 to 30% too narrow, by our tests."], "caution": "The crystal's structure or ground state is in some doubt; see the notes after the results.", "values": {"gap_slope_with_pressure_meV_per_GPa": 232, "gap_slope_with_log_volume_eV": -4.32, "least_direct_gap_slope_with_log_volume_eV": -4.32, "hydrostatic_bulk_modulus_GPa": 18.6}, "structure": {"cell": {"a": 5.513, "b": 5.812, "c": 7.211, "beta": 101.35}, "sites": [["Cs", "2e", 0.4881, 0.25, 0.286], ["H", "2a", 0, 0, 0], ["S", "2e", 0.0462, 0.25, 0.7615], ["O", "2e", 0.183, 0.25, 0.61], ["O", "2e", 0.7781, 0.25, 0.7048], ["O", "4f", 0.1269, 0.0406, 0.8862]], "relaxed_in": "r²SCAN", "starting_structure": "a calculated one from the Materials Project"}, "ground_state": {"method": "r²SCAN", "program": "dft", "energy_above_hull_meV_per_atom": 11, "band_gap_eV": 6.49, "magnetic_order": "none"}, "notes_on_the_results": {"notes": ["With 2% less and more volume (steps of 0.02 in ln V), and the shape and atoms relaxed, the pressure changes by +0.39 and −0.35 GPa, which is a bulk modulus of 18.6 GPa. Each 1% of volume changes a by 0.41%, b by 0.22% and c by 0.33%, and the angles too.", "The r²SCAN gap changes by +88 meV when squeezed and by −85 meV when stretched, so dE/d ln V is −4.32 eV and dE/dP is 232.5 meV per GPa.", "The gap stays direct, so the least direct gap has nearly the same slope.", "The remaining notes are on the crystal's structure and ground state.", "The crystal lies 11 meV per atom above another structure of this formula, one from the Materials Project in space group P2_1/c."]}, "run_times": {"this_property": ["r²SCAN relaxation in a fixed cell, 9 runs (14 atoms, 160 k-points): from 7 s (2 steps) to 29 s (6 steps) on 16 vCPUs, summing to 2.1 min.", "r²SCAN single point with band energies, 3 runs (14 atoms, 40 k-points, bands at 68 k-points): 4 to 10 s each on 16 vCPUs, summing to 23 s.", "Together these used 39 vCPU-minutes."]}}